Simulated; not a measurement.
{"formula": "CaIr2In3", "space_group": "Cmcm", "property": "Mössbauer parameters", "of": {"nucleus": "193Ir"}, "method": {"name": "r²SCAN", "program": "dft", "known_error": "These runs use's own PAW data, which differ from the ground state's."}, "notes": ["Spin–orbit coupling is left out, which can move the gradients at and beside Ir and In. In our tests it moved some heavy elements' by next to nothing, and Bi's in Bi₂Se₃ by over half."], "structure": {"cell": {"a": 9.708, "b": 8.84, "c": 5.909}, "sites": [["Ca", "4c", 0, 0.0991, 0.25], ["Ir", "8e", 0.2691, 0, 0], ["In", "4c", 0, 0.466, 0.25], ["In", "8g", 0.1757, 0.7635, 0.25]], "relaxed_in": "r²SCAN", "starting_structure": "a calculated one from the Alexandria database"}, "values": {"sites": {"Ir": {"isomer_shift_mm_per_s": -0.57, "quadrupole_splitting_mm_per_s": -2.86, "Vzz_1e21_V_per_m2": -18.4, "asymmetry": 0.18, "Vzz_axis": "along c (towards a neighbouring Ir)"}}}, "ground_state": {"method": "r²SCAN", "program": "dft", "energy_above_hull_meV_per_atom": 51, "magnetic_order": "none"}, "notes_on_the_results": {"notes": ["The parameters are for atoms at rest. Velocities are for the γ ray of 73 keV. The splitting has the sign of eQVzz, for the ground level's tabulated quadrupole moment Q of +751 mb (Stone, IAEA, INDC(NDS)-0833, 2021).", "By Löwdin's projections in the DFT code, Ir's d orbitals hold 8.23 electrons, and dxy + dx²−y² − (dxz + dyz)/2 − dz² is +0.11, with z along the axis of Vzz. These counts move charge from anions to cations, so they compare only between sites with like neighbours, and to about 0.03 electron. A positive imbalance makes Vzz more positive, but uneven p orbitals, which aren't counted, often outweigh it.", "The isomer shift is against Ir metal, from the density at the nucleus by a straight line that is fitted to the measured shifts of 7 sites. So few sites make the known error itself unsure, and five of them are complex ions, which we calculated in salts of our own choice."]}, "run_times": {"this_property": ["r²SCAN single point with electric field gradients (12 atoms, 800 k-points): 82 s on 4 vCPUs (Intel Xeon).", "r²SCAN single point with electric field gradients on a coarser k-mesh as a check (12 atoms, 360 k-points): 80 s on 4 vCPUs (Intel Xeon).", "r²SCAN single point (12 atoms, 360 k-points): 15 s on 16 vCPUs (AMD EPYC).", "Together these used 15 vCPU-minutes."]}}